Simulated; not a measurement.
{"formula": "Mg2Ag7Sn2Sb", "space_group": "Cmmm", "property": "plasma frequency and Fermi velocity", "method": {"name": "r²SCAN", "program": "The DFT code and BoltzTraP2 26.3.1", "known_error": "In our tests on 28 metals, its plasma frequencies missed the measured ones by 13% in the median and were mostly too high, most of all in the magnets Fe and FeSn, at 1.7 and 2.6 times the measured."}, "notes": ["BoltzTraP2 interpolated the bands from 2557 irreducible k-points. The sums over the Fermi surface are at 300 K, without spin–orbit coupling. The plasma frequency is Drude's, unscreened. All electrons are taken to have one mean free path λ, which isn't calculated. Correlations that make electrons heavier are left out.", "The remaining notes are on the crystal's structure and ground state.", "r²SCAN puts grey tin, the reference for Sn, about 0.1 eV per atom too far below white tin, the metal (against the real difference in Mehl et al., arXiv:2010.07168). So a metal's formation energy can be about 0.1 eV too high for each Sn atom, as our fit to measured intermetallics also finds, with a wide scatter. That changes its energy above the hull only where elemental Sn is a competing phase."], "structure": {"cell": {"a": 5.919, "b": 6.248, "c": 13.116}, "sites": [["Mg", "4k", 0, 0, 0.3145], ["Ag", "2a", 0, 0, 0], ["Ag", "4h", 0.2442, 0, 0.5], ["Ag", "8m", 0.25, 0.25, 0.1624], ["Sn", "4l", 0, 0.5, 0.3148], ["Sb", "2b", 0.5, 0, 0]], "relaxed_in": "r²SCAN", "starting_structure": "a calculated one from the Alexandria database"}, "values": {"plasma_frequency_eV": 5.52, "rms_fermi_velocity_1e5_m_per_s": 8.82, "resistivity_times_mean_free_path_1e-16_ohm_m2": 15.2, "lowest_plasma_frequency_eV": 4.41, "highest_plasma_frequency_eV": 6.35, "resistivity_times_mean_free_path_along_best_axis_1e-16_ohm_m2": 11.7, "resistivity_times_mean_free_path_along_worst_axis_1e-16_ohm_m2": 23.5}, "ground_state": {"method": "r²SCAN", "program": "dft", "energy_above_hull_meV_per_atom": 137, "magnetic_order": "none"}, "notes_on_the_results": {"notes": ["The plasma frequency is 6.35 eV along a, 5.62 along b and 4.41 along c, with a root mean square of 5.52. On their own k-mesh, these sums have 0.30 states per eV and atom at the Fermi level.", "The resistivity times λ is 11.7 × 10⁻¹⁶ Ω m² along a, 14.4 along b and 23.5 along c, with a harmonic mean of 15.2."]}, "run_times": {"this_property": ["r²SCAN single point with band energies, 12 runs (12 atoms, 196 k-points): from 12 s (bands at 530 k-points) to 73 s (bands at 852 k-points) on 16 vCPUs, summing to 8.5 min.", "BoltzTraP2, band interpolation and Boltzmann transport, 5 runs (12 atoms): from 7 s (7 bands, 75 irreducible k-points) to 72 s (8 bands, 2,557 irreducible k-points) on 4 vCPUs (AMD EPYC), summing to 2.0 min.", "Together these used 2.4 vCPU-hours."]}}